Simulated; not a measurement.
{"formula": "YbPdSn", "space_group": "P-62m", "property": "surface energy and work function", "of": {"face": "(1 1 -2 1)", "terminations": ["2 Pd, with 2 Yb at 0.26 Å beneath it as cut", "PdSn, with Yb at 0.49 Å beneath it as cut"]}, "method": {"name": "r²SCAN on a slab", "program": "dft", "known_error": "In our r²SCAN tests, work functions were 0.2 eV too low on average and up to 0.7 (37 faces of 16 crystals), and five elements' mean surface energies within 21% of measurement; compounds' are untested."}, "notes": ["The surface stress is rough: in our test on one face of a metal, it went from 0.8 to 1.9 N/m with the mesh and the thickness.", "The slab's two sides differ, so its energy and stress are their means, and any pair of numbers is in the order of the terminations.", "The slab is bare and stoichiometric. A learned potential (PET-OMat) chose its cut and starting positions, from which r²SCAN relaxed it, with its middle held. A reconstruction may have been missed, and no other thickness was tried.", "The values leave out spin–orbit coupling.", "The remaining notes are on the crystal's structure and ground state.", "A real form can lie above another if it is made at high pressure or temperature. DFT can also misrank two forms, as r²SCAN puts rutile above anatase, and hcp Co above bcc.", "r²SCAN binds trivalent Yb too weakly, by about 0.6 eV for each Yb atom beyond its usual error, and divalent YbCl₂ by 0.4, in our tests against measurement. It also puts Yb's filled 4f levels too high, which narrows the gap of a compound of divalent Yb or closes it."], "caution": "The crystal's structure or ground state is in some doubt; see the notes after the results.", "values": {"mean_surface_energy_J_per_m2": 0.94, "work_function_eV": [3.57, 4.11], "mean_tensile_surface_stress_averaged_over_directions_N_per_m": 1.1, "outer_atoms_move_out_from_slab_middle_A": [{"Pd": -0.22}, {"Sn": 0.01, "Pd": -0.18}]}, "structure": {"cell": {"a": 7.631, "c": 3.859}, "sites": [["Yb", "3f", 0.4035, 0, 0], ["Pd", "1a", 0, 0, 0], ["Pd", "2d", "1/3", "2/3", 0.5], ["Sn", "3g", 0.7359, 0, 0.5]], "relaxed_in": "r²SCAN", "starting_structure": "a calculated one from the Materials Project", "slab": {"atoms": 36, "thickness_A": 10.9, "surface_cell": {"a": 8.55, "b": 8.55, "gamma": 101.2}}}, "ground_state": {"method": "r²SCAN", "program": "dft", "energy_above_hull_meV_per_atom": 19, "magnetic_order": "none"}, "notes_on_the_results": {"notes": ["The cut breaks 12.5 Yb–Sn (3.19 to 3.33 Å), 9.8 Yb–Pd (3.02 to 3.08 Å) and 7.0 Pd–Sn (2.79 to 2.84 Å) bonds per nm², for the two new faces together.", "Another cut of this face gives 1.01 J/m², as the mean of its two sides.", "The remaining notes are on the crystal's structure and ground state.", "The crystal lies 19 meV per atom above another structure of this formula, one from the Materials Project in space group Pnma.", "Spin–orbit coupling takes the ground state's density of states at the Fermi level from 1.07 to 2.15 per eV per atom. So large a change may come from a sharp peak, and is then unreliable."]}, "run_times": {"this_property": ["The learned potential PET-OMat, first guess at the structure, which DFT may not use (9 atoms): 10 s on 4 vCPUs (AMD EPYC).", "The learned potential PET-OMat, screening and relaxations of candidate slabs, 3 runs (at most 112 atoms): from 38 s (1 face) to 2.7 min (11 faces) on 16 vCPUs, summing to 4.1 min.", "r²SCAN relaxation in a fixed cell, 5 runs (cell with vacuum): from 24 s (27 atoms, 25 k-points, 6 steps) to 6.5 min (72 atoms, 15 k-points, 5 steps) on 16 vCPUs, summing to 15 min.", "r²SCAN single point, 7 runs: from 75 s (36 atoms, 49 k-points, cell with vacuum) to 8.3 min (72 atoms, 28 k-points, cell with vacuum) on 16 vCPUs, summing to 17 min.", "r²SCAN single point, 3 runs (9 atoms): from 44 s (1,088 k-points) to 2.7 min (1,176 k-points) on 4 vCPUs (Intel Xeon), summing to 5.8 min.", "Together these used 10 vCPU-hours.", "These runs were for 5 cuts of its faces together."]}}